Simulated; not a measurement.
{"material": "amorphous SiO₂/largely crystalline HfO₂ with an oxide layer of 50% Sr and 50% Zr, at 10.9×10¹⁴ cations/cm²", "family": "thinner and thicker dipole layers between amorphous silica and largely crystalline hafnia", "design": {"dopant": "Zr", "codopant": "Sr", "share": 50, "cations": 12}, "added_cations_1e14_per_cm2": {"Sr": 5.44, "Zr": 5.44}, "method": "Learned potentials made this structure. NEP89 quenched the two films, and PET-MAD relaxed them, and then, with every mass set to 25 u, melted the middle of the stack at 5000 K, held it at 3200 K for 4.5 ps, cooled it to 1400 K in 9 ps and then to 100 K, and relaxed it. r²SCAN at 500 eV (PAW, Γ point, dipole correction) then relaxed it for up to 12 steps, towards 0.12 eV/Å. Atoms tagged 0 stayed where the potentials put them, and those tagged 2 moved as one body. The undoped stacks' and crystalline oxides' values were calculated beforehand in the DFT code, with the same PAW files. A threshold shift is the vacuum step of a blank, which is the same stack with a layer of HfO₂, less this stack's. The blank's layer has as many cations as this one. What HSE06 adds to the blank is taken from a blank with eight. No cell was tested for whether bonds still join the silica to the hafnia.", "check_against_measurements": "At this dose the method failed its check. With La, Al and Y, mean shifts from the blank were 0.37 V off, where predicting no shift gives 0.29, though the three came out in the measured order. From the stack with no layer, which wasn't the check's zero, they were 0.20 V off. The measured values were interpolated or scaled from other doses, and the other elements and quantities are unchecked at this one. Measured with Sr alone, in other stacks: the most negative of five caps of unknown dose (Kirsch et al., Applied Physics Letters, 2008), whose shifts were 0.25 to 0.6 V in size (Sivasubramani et al., VLSI Symposium 2007). No measured shift was compared for Zr.", "limits": "There is no silicon channel, gate metal or fixed charge, and the layer was put at the interface by hand. The potentials have no explicit long-range electrostatics. PET-MAD's energies favour large dipoles more than r²SCAN's do, so it probably exaggerates differences between layers. The slab's free faces can set its gap. The melt's height is fixed by an assumed volume for each oxide, which the added thickness mostly repeats.", "note": "This is one small glass. Its step scatters from glass to glass by 0.6 to 1.2 V, depending on the layer, so only the mean of many is a prediction. A state's shares are as the DFT code divides it among the atoms, and another division would give other shares.", "zero_of_the_shifts": "The blank only adds HfO₂ to HfO₂, which should shift nothing, yet its vacuum step lies 0.41 ± 0.05 V from that of the stack with no layer, for an unknown cause. So the zero of these shifts is unsure by about that much, and those from the blank were mostly more negative than the measured ones.", "threshold_shift_of_all_cells_V": {"mean": -0.906, "standard_error": 0.074, "cells": 127, "mean_from_the_stack_with_no_layer": -0.501}, "r2SCAN": {"vacuum_step_hafnia_less_silica_eV": -1.016, "slab_gap_eV": 4.11, "highest_filled_state_shares": {"O": 0.95, "Si": 0.03, "Hf": 0.0, "Zr": 0.01, "Sr": 0.01}, "lowest_empty_state_shares": {"O": 0.41, "Si": 0.0, "Hf": 0.56, "Zr": 0.02, "Sr": 0.0}, "threshold_shift_V": -0.455, "largest_force_left_eV_per_angstrom": 0.359, "dopants": {"Sr": {"effective_coordination_number": 5.66, "oxygen_bond_angstrom": 2.537, "share_of_its_oxygens_on_Si": 0.68, "share_of_its_oxygens_on_Hf": 0.39}, "Zr": {"effective_coordination_number": 5.39, "oxygen_bond_angstrom": 2.093, "share_of_its_oxygens_on_Si": 0.4, "share_of_its_oxygens_on_Hf": 0.57}}, "Si_O_Si_bridges": 38, "oxygens_on_one_Si": 20, "O_O_bonds": 0}, "structure_from_the_learned_potentials": {"cell_angstrom": [10.5, 10.5, 30.0], "elements": "O O O O O Si Si O Si Si Si O Si Si O O O Si O Si Si O O Si Si Si O O O O O Si O O O O O O O O Si O O O Si O O O O O O O O Si O O O Si Si O Si Si Si O Si O Si O O O O O Hf O O O Hf O Hf O O O O O O O Hf O O O Hf Hf O O O O Hf O O O O O O Hf Hf O Hf O Hf O O Hf O O Hf Hf O O Hf O Hf O Hf O Hf O Hf O O Hf O Hf O O Hf O O O O O O O Hf Hf O Zr O Zr Zr O O Sr Zr O O O O Zr O Sr O O O O Sr O O O O Sr Sr Sr O Zr", "tags": "101011000000111100101101001100010011001110100001010111001011010010110110211222221212112212212221212111111112222111222112211211122212121221211211111111111111111111111111111111", "positions_angstrom": [[9.273, 7.518, 10.099], [6.463, 9.793, 5.073], [8.733, 5.87, 12.164], [7.145, 3.904, 5.454], [5.801, 3.125, 14.899], [9.367, 0.788, 8.85], [5.062, 9.721, 5.911], [4.737, 3.018, 5.997], [2.286, 0.317, 5.99], [1.471, 7.931, 7.26], [6.609, 5.971, 8.346], [3.157, 4.156, 7.727], [2.348, 6.589, 14.825], [9.926, 4.797, 12.69], [1.105, 8.148, 8.828], [6.436, 0.501, 16.206], [5.326, 6.929, 7.972], [5.747, 4.28, 6.188], [0.794, 6.878, 15.114], [3.699, 2.698, 7.187], [0.034, 8.54, 9.98], [5.121, 2.103, 10.92], [3.79, 0.089, 5.354], [6.085, 3.602, 16.411], [8.681, 3.822, 6.022], [6.807, 9.943, 8.34], [10.01, 10.078, 9.745], [3.913, 7.94, 10.926], [4.597, 8.189, 5.801], [6.177, 4.528, 7.739], [0.676, 4.201, 8.366], [3.815, 1.937, 9.919], [8.748, 3.639, 7.642], [8.982, 10.395, 5.134], [9.538, 3.304, 12.228], [7.004, 6.028, 9.923], [1.889, 9.407, 6.702], [8.011, 6.479, 7.625], [9.836, 2.21, 9.548], [7.738, 0.688, 8.868], [2.19, 4.394, 8.972], [4.516, 2.015, 8.406], [6.444, 1.157, 13.268], [9.978, 0.842, 7.35], [9.97, 1.032, 5.734], [5.452, 10.163, 7.45], [8.366, 7.775, 5.311], [2.75, 3.266, 10.039], [2.732, 6.909, 7.007], [0.953, 8.369, 11.331], [0.962, 0.732, 5.126], [1.059, 2.922, 16.677], [2.826, 0.807, 10.461], [3.283, 9.176, 15.999], [9.45, 2.54, 5.375], [2.49, 1.681, 6.864], [6.329, 7.79, 12.013], [7.912, 9.303, 5.652], [5.443, 8.628, 11.003], [6.276, 9.078, 9.621], [9.066, 6.73, 6.366], [8.518, 6.142, 10.564], [4.341, 6.862, 6.662], [4.889, 5.607, 5.757], [5.246, 1.106, 12.206], [9.337, 5.275, 5.684], [9.729, 3.729, 8.893], [5.046, 10.081, 11.685], [0.046, 7.358, 6.696], [2.355, 5.782, 9.716], [9.268, 4.853, 9.912], [7.828, 9.237, 7.286], [9.684, 9.581, 23.387], [7.015, 6.51, 20.941], [3.537, 3.975, 19.012], [0.297, 0.831, 23.108], [7.016, 7.831, 24.478], [5.864, 2.581, 24.917], [4.425, 2.579, 23.398], [3.056, 9.573, 24.86], [1.03, 1.092, 13.71], [0.612, 6.082, 24.923], [1.784, 9.794, 20.744], [5.865, 6.084, 24.917], [8.758, 7.162, 18.821], [9.431, 5.98, 21.306], [7.016, 4.332, 24.483], [3.055, 6.076, 24.871], [4.394, 9.371, 21.093], [0.298, 4.33, 23.111], [9.682, 2.582, 23.39], [2.157, 7.653, 20.977], [3.019, 0.83, 22.912], [5.545, 4.329, 23.102], [3.056, 2.572, 24.876], [4.048, 9.46, 17.418], [9.683, 6.082, 23.386], [4.292, 9.684, 14.833], [0.613, 2.579, 24.927], [1.684, 0.623, 18.479], [9.62, 2.183, 21.291], [4.364, 2.864, 21.273], [1.193, 5.675, 17.838], [5.497, 2.72, 19.565], [10.472, 5.904, 19.368], [4.163, 6.268, 21.255], [0.507, 0.91, 20.346], [5.546, 7.828, 23.092], [4.427, 6.077, 23.397], [3.022, 7.817, 22.912], [8.303, 2.585, 24.855], [1.068, 1.055, 15.602], [7.089, 9.216, 20.565], [0.883, 5.321, 12.127], [1.764, 7.827, 24.497], [1.763, 4.326, 24.503], [8.272, 4.331, 22.898], [0.311, 7.785, 20.066], [5.462, 7.713, 20.47], [8.272, 0.835, 22.898], [7.013, 0.832, 24.481], [1.584, 5.688, 20.672], [3.266, 9.982, 19.377], [8.304, 9.582, 24.848], [2.76, 4.034, 20.856], [9.392, 0.94, 19.127], [8.683, 7.977, 20.728], [3.02, 4.319, 22.919], [0.614, 9.579, 24.924], [4.429, 9.578, 23.389], [9.579, 0.899, 15.954], [1.765, 0.827, 24.499], [1.584, 2.625, 20.156], [0.3, 7.832, 23.103], [7.786, 4.602, 20.866], [5.865, 9.581, 24.911], [8.304, 6.085, 24.85], [8.083, 9.593, 17.672], [8.274, 7.829, 22.896], [9.538, 9.835, 21.258], [9.182, 5.672, 16.727], [5.543, 0.831, 23.096], [7.993, 0.86, 20.74], [4.928, 1.257, 15.012], [7.074, 7.828, 15.839], [7.566, 5.711, 17.894], [3.149, 1.464, 16.061], [0.479, 4.871, 16.054], [8.161, 1.112, 17.436], [9.923, 4.582, 14.32], [5.001, 2.854, 17.361], [8.324, 2.396, 14.122], [2.767, 2.344, 17.93], [6.375, 4.552, 19.254], [2.97, 6.92, 13.355], [1.727, 9.614, 15.864], [6.014, 5.229, 16.521], [2.245, 6.789, 11.388], [8.921, 4.553, 19.206], [3.782, 6.0, 17.744], [6.792, 1.2, 19.053], [3.261, 7.868, 19.355], [3.962, 1.402, 13.195], [2.543, 5.1, 15.419], [5.726, 6.967, 14.033], [5.913, 7.435, 18.479], [7.601, 3.107, 16.818], [4.081, 1.263, 19.136], [3.333, 7.522, 15.818], [9.629, 8.156, 16.415], [1.08, 2.295, 11.622], [2.684, 9.906, 12.531], [7.015, 2.69, 21.027], [6.317, 9.049, 17.088]]}, "structure_after_r2SCAN": {"cell_angstrom": [10.5, 10.5, 30.0], "elements": "O O O O O Si Si O Si Si Si O Si Si O O O Si O Si Si O O Si Si Si O O O O O Si O O O O O O O O Si O O O Si O O O O O O O O Si O O O Si Si O Si Si Si O Si O Si O O O O O Hf O O O Hf O Hf O O O O O O O Hf O O O Hf Hf O O O O Hf O O O O O O Hf Hf O Hf O Hf O O Hf O O Hf Hf O O Hf O Hf O Hf O Hf O Hf O O Hf O Hf O O Hf O O O O O O O Hf Hf O Zr O Zr Zr O O Sr Zr O O O O Zr O Sr O O O O Sr O O O O Sr Sr Sr O Zr", "tags": "101011000000111100101101001100010011001110100001010111001011010010110110211222221212112212212221212111111112222111222112211211122212121221211211111111111111111111111111111111", "positions_angstrom": [[9.308, 7.627, 10.107], [6.463, 9.793, 5.073], [8.761, 5.948, 12.125], [7.145, 3.904, 5.454], [6.091, 3.7, 14.713], [9.319, 0.853, 8.822], [5.062, 9.721, 5.911], [4.737, 3.018, 5.997], [2.286, 0.317, 5.99], [1.471, 7.931, 7.26], [6.609, 5.971, 8.346], [3.157, 4.156, 7.727], [2.484, 7.149, 14.754], [10.129, 5.03, 12.646], [1.119, 8.169, 8.833], [6.691, 1.092, 15.994], [5.326, 6.929, 7.972], [5.747, 4.28, 6.188], [0.92, 7.413, 15.074], [3.699, 2.698, 7.187], [0.066, 8.655, 9.98], [5.233, 2.233, 10.802], [3.79, 0.089, 5.354], [6.448, 4.163, 16.229], [8.681, 3.822, 6.022], [6.807, 9.943, 8.34], [10.018, 10.184, 9.729], [4.097, 8.137, 10.891], [4.597, 8.189, 5.801], [6.177, 4.528, 7.739], [0.676, 4.201, 8.366], [3.87, 1.972, 9.92], [8.748, 3.639, 7.642], [8.982, 10.395, 5.134], [9.922, 3.516, 12.182], [7.016, 6.073, 9.914], [1.889, 9.407, 6.702], [8.011, 6.479, 7.625], [9.746, 2.27, 9.549], [7.702, 0.74, 8.81], [2.202, 4.411, 8.989], [4.516, 2.015, 8.406], [6.681, 1.568, 13.128], [9.978, 0.842, 7.35], [9.97, 1.032, 5.734], [5.452, 10.163, 7.45], [8.366, 7.775, 5.311], [2.703, 3.217, 10.014], [2.732, 6.909, 7.007], [1.03, 8.62, 11.289], [0.962, 0.732, 5.126], [1.251, 3.489, 16.565], [2.99, 0.78, 10.495], [3.512, 9.714, 15.972], [9.45, 2.54, 5.375], [2.49, 1.681, 6.864], [6.552, 7.877, 12.006], [7.912, 9.303, 5.652], [5.628, 8.75, 11.067], [6.393, 9.098, 9.634], [9.066, 6.73, 6.366], [8.536, 6.246, 10.521], [4.341, 6.862, 6.662], [4.889, 5.607, 5.757], [5.461, 1.321, 12.13], [9.337, 5.275, 5.684], [9.717, 3.789, 8.896], [5.337, 10.24, 11.742], [0.046, 7.358, 6.696], [2.434, 5.797, 9.726], [9.286, 4.96, 9.871], [7.828, 9.237, 7.286], [10.02, 10.312, 23.24], [7.356, 7.234, 20.694], [3.828, 4.638, 18.882], [0.633, 1.563, 22.96], [7.352, 8.562, 24.331], [6.201, 3.312, 24.77], [4.761, 3.31, 23.25], [3.392, 10.304, 24.713], [1.212, 1.384, 13.682], [0.948, 6.813, 24.776], [2.106, 10.492, 20.626], [6.201, 6.816, 24.77], [9.142, 7.886, 18.664], [9.746, 6.696, 21.168], [7.353, 5.063, 24.336], [3.391, 6.807, 24.724], [4.73, 10.095, 20.931], [0.634, 5.061, 22.964], [10.018, 3.313, 23.243], [2.476, 8.365, 20.856], [3.355, 1.561, 22.765], [5.881, 5.06, 22.954], [3.392, 3.303, 24.729], [4.325, 10.06, 17.341], [10.019, 6.813, 23.239], [4.556, 10.23, 14.854], [0.949, 3.31, 24.78], [1.949, 1.284, 18.352], [9.93, 2.886, 21.127], [4.667, 3.569, 21.129], [1.446, 6.196, 17.732], [5.777, 3.422, 19.418], [10.786, 6.591, 19.273], [4.533, 7.015, 21.122], [0.79, 1.571, 20.193], [5.882, 8.559, 22.945], [4.764, 6.809, 23.25], [3.358, 8.548, 22.764], [8.64, 3.316, 24.708], [1.314, 1.594, 15.564], [7.425, 9.927, 20.43], [0.949, 5.787, 12.114], [2.101, 8.558, 24.349], [2.099, 5.058, 24.356], [8.609, 5.062, 22.751], [0.65, 8.488, 19.928], [5.779, 8.439, 20.278], [8.608, 1.567, 22.751], [7.349, 1.563, 24.334], [1.93, 6.389, 20.544], [3.568, 10.682, 19.247], [8.64, 10.313, 24.701], [3.039, 4.696, 20.717], [9.648, 1.547, 18.997], [9.021, 8.702, 20.571], [3.356, 5.05, 22.772], [0.95, 10.31, 24.777], [4.766, 10.309, 23.242], [9.849, 1.268, 15.928], [2.101, 1.558, 24.352], [1.872, 3.302, 20.014], [0.637, 8.563, 22.955], [8.08, 5.306, 20.732], [6.201, 10.312, 24.763], [8.641, 6.816, 24.703], [8.15, 10.161, 17.579], [8.611, 8.56, 22.748], [9.877, 10.555, 21.122], [9.382, 6.337, 16.586], [5.879, 1.562, 22.948], [8.279, 1.569, 20.622], [5.127, 1.846, 14.888], [7.512, 8.378, 15.63], [7.818, 6.486, 17.822], [3.395, 2.099, 15.958], [0.62, 5.442, 15.977], [8.381, 1.648, 17.352], [9.956, 4.966, 14.272], [5.321, 3.537, 17.204], [8.589, 2.64, 14.068], [2.999, 3.033, 17.804], [6.65, 5.25, 19.1], [2.915, 7.545, 13.251], [1.964, 10.176, 15.889], [6.461, 5.79, 16.322], [2.367, 7.053, 11.291], [9.202, 5.284, 19.078], [4.09, 6.62, 17.616], [7.063, 1.891, 18.945], [3.585, 8.55, 19.236], [4.181, 1.687, 13.1], [2.686, 5.639, 15.278], [7.122, 6.752, 13.95], [6.217, 8.076, 18.256], [7.936, 3.56, 16.564], [4.35, 1.966, 18.968], [3.453, 8.078, 15.763], [9.958, 8.91, 16.389], [1.023, 2.002, 11.42], [2.988, 10.031, 12.677], [7.31, 3.408, 20.887], [6.508, 9.605, 16.704]]}, "run_times": ["melt and quench of 2 cells with the learned potential PET-MAD, 64 runs (174 atoms): 2,868 to 5,263 s each on 4 vCPUs (AMD EPYC, Intel Xeon).", "r²SCAN relaxation, 127 runs (174 atoms): 126 to 1,047 s each on 16 vCPUs (AMD EPYC, Intel Xeon).", "HSE06 single point, 4 runs (174 atoms): 421 to 773 s each on 16 vCPUs (AMD EPYC)."]}